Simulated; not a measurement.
{"formula": "BiVO4", "space_group": "I4_1/amd", "property": "point defect", "of": {"defect": "Fe on V's site"}, "method": {"name": "r²SCAN supercell at one k-point, searched from several starting structures in PBEsol, relaxed in VASP, given its energies by single points in our DFT code, corrected for its size, and set against HSE06's band edges", "program": "VASP 6.6.1 for the supercells' structures, with our DFT code for their energies, our DFT code for the band edges and the permittivity, and pydefect 0.10.1 for the correction", "known_error": "Twenty-nine levels of Ti to Cu, nearly all in tetrahedral semiconductors, were 0.2 eV from measured ones on average, but both in gaps of over 3.5 eV were 0.8 too high; formation energies were 0.5 eV off for Schottky and Frenkel pairs, nearly all in halides, and a like calculation of neutral oxygen vacancies was 0.8 eV off. All those tests but the oxygen vacancies' had VASP's energies for the supercells, and not our DFT code's. The cells weren't relaxed again in our DFT code, which would usually change the energies only slightly. A capture's relaxation and emission peak are more sensitive to that."}, "notes": ["Charges from +3 to −4 were calculated, in a supercell of 48 atoms whose images lie 9.7 Å apart. There, at one mean-value k-point, away from Γ, VASP relaxed 38 defect structures with PBEsol, and then, with r²SCAN, the best at each charge that the defect held. A relaxation stops, often at its first step in the second functional, once it is predicted to gain under 4 meV more in the first or 8 meV in the second, and that gain is counted. One that runs out of steps may have up to 50 meV left. The size correction (after Kumagai and Oba) uses a static permittivity of 49 to 52 by axis.", "Only the nearest neighbours are listed, so longer bonds may be left out. In such a compound of Bi and V, HSE06's gap may be too wide as well as too narrow, and the levels' depths err with it. The edges' error also passes into the formation energies of charged states, and of those with a shallow or localised carrier.", "The remaining notes are on the crystal's structure and ground state.", "With spin–orbit coupling a gap in r²SCAN is usually too narrow, so it needn't be nearer the real one than the gap without."], "caution": "Some of these results are doubtful; see the notes after them.", "values": {"host_band_gap_eV": 3.74, "stable_charges": [2, 1, -2, -3], "further_charges_may_be_stable": true, "transition_levels": [{"charges": "+2/+1", "above_valence_band_eV": null, "below_conduction_band_eV": null}, {"charges": "+1/-2", "above_valence_band_eV": 1.41, "below_conduction_band_eV": 2.33}, {"charges": "-2/-3", "above_valence_band_eV": null, "below_conduction_band_eV": null}], "formation_energy_with_fermi_level_at_valence_band_top_eV": {"+2": -0.01, "+1": 0.17, "0": 1.65, "-1": 3.16, "-2": null, "-3": null}, "formation_energy_with_fermi_level_in_mid_gap_eV": null, "growth_for_these_energies": {"favours_the_defect": "most", "chemical_potentials_from_elements_at_0_K_eV": {"Fe": -2.57, "V": -6.65}, "in_equilibrium_with": ["O₂ gas at 1000 K and 1 bar", "solid Bi₄V₂O₁₁ from the Materials Project", "solid Fe₂O₃ from the Materials Project"]}, "unpaired_electrons": {"+2": 1, "+1": 2, "-2": 5, "-3": 4}, "capture_of_a_carrier": {"charge_before": 1, "captures": "electron", "zero_phonon_line_eV": 2.27, "relaxation_energy_eV": null, "mean_phonon_energy_meV": null, "huang_rhys_factor": null, "classical_barrier_to_nonradiative_capture_eV": null, "emission_peak_if_radiative_eV": null, "emission_width_at_300_K_eV": null}}, "structure": {"origin_choice": 2, "cell": {"a": 7.303, "c": 6.441}, "sites": [["Bi", "4a", 0, 0.75, 0.125], ["V", "4b", 0, 0.25, 0.375], ["O", "16h", 0, 0.0689, 0.2059]], "relaxed_in": "r²SCAN", "starting_structure": "a measured one from the Crystallography Open Database"}, "ground_state": {"method": "r²SCAN", "program": "our DFT code", "energy_above_hull_meV_per_atom": 0, "magnetic_order": "none"}, "notes_on_the_results": {"notes": ["Aligned by the mean electrostatic potential, HSE06's valence-band top lies 0.46 eV below r²SCAN's, and its conduction-band bottom 0.42 eV above r²SCAN's, whose gap is 2.87 eV with the supercell's settings. These values leave out spin–orbit coupling, which narrows the ground state's gap by 0.20 eV. Unless it is said below, a deep level stays put while those edges move, so its depth changes by that edge's shift.", "The formation energies and levels are from single points in our DFT code with r²SCAN, at the same k-point, on the structures that VASP relaxed: the perfect cell's and the defect's at charges of +3, +2, +1, 0, −1, −2, −3 and −4. The elements' energies are our DFT code's too, as the chemical potentials are. The structures, the spins, the orbitals that decide which states count and the relaxation that follows a capture are VASP's. So are r²SCAN's own gap and band edges above, and the energy by which the perfect crystal traps a carrier, which therefore compares only roughly with the energies here.", "The level (+1/−2) takes more than one electron at once (negative U), and there the charge 0 lies 0.07 eV higher and −1 lies 0.17 eV higher. At a charge of +2 the hole has a wide orbital made of the band's own states, so that hole's energy is counted from the valence-band top, and moves with it from r²SCAN to HSE06. At a charge of −3 and −4 the electron has a wide orbital made of the band's own states, so that electron's energy is counted from the conduction-band bottom, and moves with it from r²SCAN to HSE06. It isn't clear whether one of its orbitals shifts with a band edge from r²SCAN to HSE06, which leaves its level (−2/−3) and its level (−3/−4) unsettled.", "At a charge of −3, with four unpaired electrons and 65% of the atoms' spin on one Fe, it has 4 O at 1.86 Å, where V had 4 O at 1.71 Å. At a charge of −2, with five unpaired electrons and 82% of the atoms' spin on one Fe, it has 4 O at 1.86 Å, where V had 4 O at 1.71 Å. At a charge of −4, with three unpaired electrons and 54% of the atoms' spin on one Fe, it has 4 O at 1.86 Å, where V had 4 O at 1.71 Å. At a charge of +1, with two unpaired electrons and 74% of the atoms' spin on one Fe, it has 4 O at 1.66 Å, where V had 4 O at 1.71 Å. At a charge of +2, with one unpaired electron and 59% of the atoms' spin on one Fe, it has 4 O at 1.65 Å, where V had 4 O at 1.71 Å.", "At a charge of +1 the defect can capture an electron from the conduction-band bottom, which frees 2.27 eV. The energy that the atoms then give to phonons is too sensitive to the small forces that were left on the initial structure, so it isn't given, and nor is what follows from it. Any error in HSE06's gap passes into these energies. This capture is at the level (+1/0), 1.47 eV above the valence-band top and 2.27 eV below the conduction-band bottom. That isn't among the levels above, since the state at a charge of 0 misses being stable by 0.07 eV where it comes nearest. In that state, with three unpaired electrons and 81% of the atoms' spin on one Fe, it has 4 O at 1.72 Å, where V had 4 O at 1.71 Å. Transitions within Fe's own d or f shells weren't calculated. The electron is taken from its band's edge, though by this method it first traps itself in this crystal, by 0.47 eV, which would lower the zero-phonon line by as much.", "Where Fe has a partly filled d or f shell, its levels are less sure, since r²SCAN misplaces such a shell. That near the valence-band top, and at so high a charge, (+2/+1) may not lie in the gap at all, given the error of the correction for the cell's size.", "The energy at a charge of −4 turns on whether one of its orbitals shifts with a band edge from r²SCAN to HSE06, so neither that nor its levels are settled. Whether a charge more negative than −3 is stable isn't known, since that turns on an energy that this method can't give.", "O₂ is taken as no richer than at 1000 K and 1 bar, and all else is at 0 K. With the Fermi level near enough to the valence-band top, or near enough to the conduction-band bottom, its energy may be below zero, and if so it would form until it had pushed the Fermi level back.", "Another form of this crystal is 1 meV per atom lower, so this one may be unstable to a distortion that this supercell can't hold.", "At one or more charges, the potentials at the distant atoms, on which the correction for the supercell's size is aligned, disagree among themselves. So that correction is unusually uncertain there, and the values that it's likeliest to spoil aren't given.", "The remaining notes are on the crystal's structure and ground state.", "Without spin–orbit coupling, a wide gap in r²SCAN of an oxide of Bi is typically within about 10% of the measured edge of absorption."]}, "run_times": {"this_property": ["Our DFT code, r²SCAN single point, 10 runs: from 8 s (12 atoms, 4×4×4 k-mesh) to 70 s (48 atoms, 1 k-point, spin-polarised, charged cell) on 4 vCPUs, summing to 7.4 min.", "Our DFT code, HSE06 single point with band energies (12 atoms, 4×4×4 k-mesh, bands at 3 k-points): 38 s on 16 vCPUs (AMD EPYC).", "Our DFT code, r²SCAN single point with band energies (12 atoms, 5×5×5 k-mesh, bands at 4 k-points): 7 s on 4 vCPUs (AMD EPYC).", "Our DFT code, r²SCAN DFPT Γ-point phonons, permittivity and Born charges with their ground state (12 atoms, 5×5×5 k-mesh, further k-points of its own for the field's response): 34 s on 16 vCPUs (AMD EPYC).", "pydefect, finite-size charge corrections, 41 runs: 2 to 3 s each on 4 vCPUs, summing to 1.7 min.", "Its runs, timed or not, include those on the perfect crystal, and any on an element, but not those behind its hull of competing phases."]}}